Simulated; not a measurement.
{"formula": "CeHBr2", "space_group": "R3m", "property": "altermagnetism and spin splitting", "method": {"name": "r²SCAN+rVV10", "program": "dft", "known_error": "Its classing of a given order agreed with a second analysis for all 137 antiferromagnets in our tests, so it is as sure as the calculated order and structure."}, "notes": ["These values belong to the calculated collinear order, which may well not be the real one, and another order would have others.", "The remaining notes are on the crystal's structure and ground state.", "r²SCAN leaves the 4f electron of trivalent Ce at the Fermi level, which can make an insulator a metal. A partly filled 4f shell has several states in r²SCAN, and a calculation can end in one that is up to 0.1 eV per atom above the lowest.", "r²SCAN+rVV10 can choose the wrong magnetic order, or give one to a crystal that really has none."], "caution": "The crystal's structure or ground state is in some doubt; see the notes after the results.", "structure": {"cell": {"a": 4.033, "c": 20.999}, "sites": [["Ce", "3a", 0, 0, 0], ["H", "3a", 0, 0, 0.3333], ["Br", "3a", 0, 0, 0.5741], ["Br", "3a", 0, 0, 0.7592]], "relaxed_in": "r²SCAN+rVV10", "starting_structure": "a calculated one from the Open Quantum Materials Database"}, "values": {"is_altermagnet": false, "largest_spin_moment_within_a_sphere_μB": 0.93}, "ground_state": {"method": "r²SCAN+rVV10", "program": "dft", "energy_above_hull_meV_per_atom": 0, "magnetic_order": "antiferromagnetic", "kind_of_order_is_decided_in_this_method": false}, "notes_on_the_results": {"notes": ["In the calculated order, spins are opposed in 2/3 of the Ce–Ce pairs at 4.03 Å. The real crystal's pattern can be another.", "It isn't an altermagnet, since a translation takes one spin's atoms to the other's, which makes the two spins' bands the same at every k-point. None of the orders that were searched is one.", "The remaining notes are on the crystal's structure and ground state.", "The magnetic order is undecided, since the states that were compared may fill their orbitals differently.", "Beside the open 4f shell of trivalent Ce, the gap in r²SCAN+rVV10 usually opens at the 4f levels, and one of this size was typically a third of HSE06's in our tests."]}}